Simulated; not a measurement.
{"material": "Im-3m Nb(100) on Cmcm CaTi₂O₄(001)", "family": "joints between two conductors", "design": {"substrate": "CaTi2O4", "film": "Nb", "fit": 1}, "method": "One abrupt interface between two stoichiometric slabs in vacuum, at 0 K, with the film strained to the substrate. Indices are on the axes of each space group's standard setting. Each crystal was relaxed beforehand in r²SCAN+rVV10 in VASP. The learned potential PET-MAD ranked its faces and endings, and with D3 chose the arrangement, and but for magnetic metals and some other magnets set the film's thinning and inner displacements and each slab's far face, which DFT holds as they are. r²SCAN+rVV10 in our DFT code (PAW, 480 eV, dipole correction) relaxed up to 6 Å on each side of the interface, and the same atoms of each slab alone, for up to three pairs of endings. The values are those of the pair with the highest work of separation less the cost of its two cuts, which is the potential's less what the bare slabs gain in DFT.", "check_against_measurements": {"summary": "The works were compared with published values for 30 pairs. The 6 pairs of solid elements, whose values rest on estimated surface energies, were 0.27 J/m² off (root mean square), but the 24 of a metal on a carbide, nitride or boride, mostly measured as liquid drops and then raised by 28% (the median by which the solid metals' calculated surface energies exceed their liquids' measured surface tensions), were 1.3 J/m² too high on average, and their differences hardly beat predicting none (1.15 against 1.26 J/m²). The work functions of 41 faces, nearly all of elements, were 0.31 eV off, and 0.11 eV too low on average. Works between other compounds, and the distance, are unchecked. About a fifth of the library was added after this comparison: most of its magnets, ordered alloys and semimetals, every crystal of over 24 atoms, and those with Pr, Nd or a noble gas.", "properties": {"work of separation": {"bar": "missed, with an error in a change of 1.18 J/m², against a bar of 0.45 and 1.44 for predicting no change", "least_change_taken_as_resolved": "1.45 J/m²"}, "contact potential": {"bar": "missed, with an error in a change of 0.41 eV, against a bar of 0.30 and 0.82 for predicting no change", "least_change_taken_as_resolved": "0.45 eV"}}}, "warnings": ["Nothing tests how far the two crystals would react in time, or whether this interface could be grown. Other faces, endings or oxygen contents can give very different values."], "substrate": {"formula": "CaTi2O4", "space_group": "Cmcm", "lattice_lengths_A": [3.07, 9.7, 10.027], "face": "(001)", "cells_in_the_ending": 1, "outer_planes_before_relaxing": "O, Ti at 0.4 Å, O at 1.1 Å, Ti at 1.7 Å", "on_the_relaxed_bare_face": "each element's outermost atom lies at a depth of 0.0 Å for O, 0.6 Å for Ti and 3.6 Å for Ca", "bare_work_function_eV": 2.86}, "film": {"formula": "Nb", "space_group": "Im-3m", "lattice_lengths_A": [3.294, 3.294, 3.294], "face": "(100)", "cells_in_the_ending": 1, "outer_planes_before_relaxing": "Nb, Nb at 1.6 Å", "note": "The lattice lengths are the unstrained crystal's, and the bare levels the strained film's.", "bare_work_function_eV": 3.61}, "fit": "4 cells of Nb(100) on 3 of CaTi₂O₄(001), with [010] along [310], in 44.7 Å² and 91 atoms; the film is strained by +4.1% and −1.1% in the plane and −1.6% along its normal", "values": {"work_of_separation_J_per_m2": 2.56, "shortest_distance_across_A": 2.05, "contact_potential_eV": 0.74}, "standard_errors": {}, "definitions": {"work_of_separation_J_per_m2": "The energy to part the interface into two relaxed slabs, with the film still strained.", "shortest_distance_across_A": "The shortest distance between an atom of the substrate and one of the film.", "contact_potential_eV": "The film's work function less the substrate's, on the bare faces that join."}, "search": ["the learned potential PET-MAD, with D3's dispersion, relaxed 32 placings of 2 pairs of endings, and has a work of separation of 2.63 J/m² for this one", "CaTi₂O₄ ends, before relaxing and in one cell of its face, in O, Ti at 0.4 Å, O at 1.1 Å, Ti at 1.7 Å"], "other_endings": ["in the same DFT with CaTi₂O₄ ending in CaO, O at 1.4 Å, Ti at 1.9 Å, O at 2.5 Å, which ranks 0.83 J/m² behind: contact potential +0.93 eV and work of separation 1.71 J/m², with a bare work function of 2.68 eV for CaTi₂O₄ and Nb–O nearest across (its joined cell's furthest atom, of Nb, moved 1.50 Å; less sure, for a rearranged joined cell)"], "bonding": "shortest distance across 2.05 Å (Nb–O, the film's atom first); contacts within 1.17 times their covalent radii and 0.7 Å of both atoms' shortest: Nb–O 13.4 per nm² at 2.05–2.49 Å, Nb–Ti 4.5 per nm² at 2.54 Å", "structure": {"cell_A": [[4.605, 4.85, 0.0], [-4.605, 4.85, 0.0], [0.0, 0.0, 38.4]], "symbols": "Ca O O Ti O Ti O Ca O O Ti O Ti O Ca O O Ti O Ti O Ca O O Ti O Ti O Ca O O Ti O Ti O Ca O O Ti O Ti O Ca O O Ti O Ti O Ca O O Ti O Ti O Ca O O Ti O Ti O Nb Nb Nb Nb Nb Nb Nb Nb Nb Nb Nb Nb Nb Nb Nb Nb Nb Nb Nb Nb Nb Nb Nb Nb Nb Nb Nb Nb", "substrate_atoms": 63, "positions_from_the_learned_potential_A": [[1.54, 5.9, 6.89], [-3.07, 4.35, 6.86], [0.0, 7.09, 8.12], [-3.07, 3.65, 8.57], [-1.53, 4.85, 9.26], [0.0, 6.06, 9.91], [1.54, 7.44, 10.31], [-0.0, 8.53, 11.74], [0.0, 5.44, 11.74], [1.54, 7.44, 13.17], [0.0, 6.05, 13.6], [-1.54, 4.85, 14.24], [-3.07, 3.65, 14.89], [0.0, 7.11, 15.31], [1.54, 6.01, 16.77], [-3.1, 4.26, 16.73], [0.0, 7.16, 18.16], [-3.05, 3.62, 18.62], [-1.57, 4.95, 19.02], [-0.0, 6.05, 19.93], [1.48, 7.43, 20.36], [-1.53, 5.9, 6.89], [3.07, 4.35, 6.86], [1.54, 2.24, 8.12], [3.07, 3.65, 8.57], [-4.6, 4.85, 9.26], [-3.07, 6.06, 9.91], [-1.53, 7.44, 10.31], [1.54, 3.68, 11.74], [-3.07, 5.44, 11.74], [-1.54, 7.44, 13.17], [-3.07, 6.05, 13.6], [0.0, 0.0, 14.24], [3.07, 3.65, 14.89], [1.54, 2.26, 15.31], [-1.54, 6.01, 16.77], [3.09, 4.26, 16.73], [1.54, 2.33, 18.13], [3.06, 3.62, 18.62], [-0.0, 9.68, 19.28], [-3.11, 6.12, 19.88], [-1.48, 7.43, 20.36], [0.0, 1.05, 6.89], [0.0, 4.35, 6.86], [-1.53, 2.24, 8.12], [0.0, 3.65, 8.57], [1.54, 4.85, 9.26], [3.07, 6.06, 9.91], [0.0, 2.59, 10.31], [-1.54, 3.68, 11.74], [3.07, 5.44, 11.74], [0.0, 2.59, 13.17], [3.07, 6.05, 13.6], [1.54, 4.85, 14.24], [0.0, 3.65, 14.89], [-1.54, 2.26, 15.31], [-0.0, 1.18, 16.75], [-0.0, 4.29, 16.68], [-1.54, 2.33, 18.13], [0.0, 3.72, 18.57], [1.57, 4.95, 19.02], [3.11, 6.11, 19.88], [-0.01, 2.69, 20.21], [0.02, 8.7, 31.54], [0.03, 1.43, 30.11], [2.33, 6.28, 28.46], [0.03, 1.43, 26.82], [2.35, 6.29, 25.24], [0.02, 1.41, 23.4], [2.04, 6.39, 22.15], [-2.28, 6.28, 31.54], [2.33, 3.86, 30.11], [0.03, 3.86, 28.46], [2.33, 3.86, 26.82], [0.02, 3.8, 25.22], [2.33, 3.9, 23.57], [0.01, 3.79, 21.96], [2.33, 6.28, 31.54], [-2.28, 3.86, 30.11], [0.03, 8.71, 28.46], [-2.28, 3.86, 26.82], [0.02, 8.77, 25.17], [-2.29, 3.9, 23.57], [0.01, 8.78, 21.62], [0.02, 3.85, 31.54], [0.03, 6.28, 30.11], [-2.27, 6.28, 28.46], [0.03, 6.28, 26.82], [-2.3, 6.29, 25.24], [0.01, 6.3, 23.69], [-2.02, 6.38, 22.15]], "relaxed_positions_A": [[1.54, 5.9, 6.89], [-3.07, 4.35, 6.86], [0.0, 7.09, 8.12], [-3.07, 3.65, 8.57], [-1.53, 4.85, 9.26], [0.0, 6.06, 9.91], [1.54, 7.44, 10.31], [0.0, 8.53, 11.74], [0.0, 5.44, 11.74], [1.54, 7.44, 13.17], [0.0, 6.05, 13.6], [-1.54, 4.85, 14.24], [-3.07, 3.65, 14.89], [0.0, 7.11, 15.31], [1.54, 6.01, 16.77], [-3.1, 4.26, 16.73], [0.0, 7.14, 18.15], [-3.05, 3.6, 18.61], [-1.58, 4.95, 19.0], [0.0, 6.01, 19.9], [1.44, 7.45, 20.34], [-1.53, 5.9, 6.89], [3.07, 4.35, 6.86], [1.54, 2.24, 8.12], [3.07, 3.65, 8.57], [-4.6, 4.85, 9.26], [-3.07, 6.06, 9.91], [-1.53, 7.44, 10.31], [1.54, 3.68, 11.74], [-3.07, 5.44, 11.74], [-1.54, 7.44, 13.17], [-3.07, 6.05, 13.6], [0.0, 0.0, 14.24], [3.07, 3.65, 14.89], [1.54, 2.26, 15.31], [-1.54, 6.01, 16.77], [3.1, 4.26, 16.73], [1.56, 2.32, 18.16], [3.06, 3.6, 18.61], [0.0, 9.69, 19.3], [-3.09, 6.11, 19.93], [-1.43, 7.45, 20.34], [0.0, 1.05, 6.89], [0.0, 4.35, 6.86], [-1.53, 2.24, 8.12], [0.0, 3.65, 8.57], [1.54, 4.85, 9.26], [3.07, 6.06, 9.91], [0.0, 2.59, 10.31], [-1.54, 3.68, 11.74], [3.07, 5.44, 11.74], [0.0, 2.59, 13.17], [3.07, 6.05, 13.6], [1.54, 4.85, 14.24], [0.0, 3.65, 14.89], [-1.54, 2.26, 15.31], [0.0, 1.2, 16.77], [0.0, 4.27, 16.69], [-1.55, 2.32, 18.16], [0.0, 3.7, 18.59], [1.58, 4.95, 19.0], [3.09, 6.11, 19.93], [0.0, 2.65, 20.22], [0.02, 8.74, 31.59], [0.02, 1.47, 30.16], [2.33, 6.32, 28.51], [0.02, 1.47, 26.87], [2.32, 6.34, 25.28], [0.01, 1.49, 23.51], [1.99, 6.5, 22.18], [-2.29, 6.32, 31.59], [2.32, 3.9, 30.16], [0.02, 3.9, 28.51], [2.32, 3.9, 26.87], [0.01, 3.85, 25.29], [2.31, 3.97, 23.64], [0.0, 3.73, 21.96], [2.32, 6.32, 31.59], [-2.28, 3.9, 30.16], [0.02, 8.75, 28.51], [-2.28, 3.9, 26.87], [0.01, 8.8, 25.21], [-2.3, 3.97, 23.64], [0.0, 8.77, 21.61], [0.02, 3.89, 31.59], [0.02, 6.32, 30.16], [-2.28, 6.32, 28.51], [0.02, 6.32, 26.87], [-2.29, 6.34, 25.28], [0.0, 6.31, 23.75], [-1.98, 6.5, 22.18]], "largest_force_eV_per_A": 0.061}, "run_times": ["structure search with the learned potential PET-MAD and D3 (91 atoms): 121 s on 16 vCPUs (Intel Xeon).", "r²SCAN+rVV10 relaxation of a slab in our DFT code, 3 runs (63 to 91 atoms): 364 to 1,682 s each on 16 vCPUs (AMD EPYC, Intel Xeon).", "r²SCAN+rVV10 single point of a slab in our DFT code, 3 runs (63 to 91 atoms): 137 to 1,208 s each on 16 vCPUs (AMD EPYC, Intel Xeon).", "r²SCAN+rVV10 relaxation of a slab in our DFT code, 2 runs (28 to 91 atoms): 33 to 326 s each on 16 vCPUs (Intel Xeon).", "r²SCAN+rVV10 single point of a slab in our DFT code, 2 runs (28 to 91 atoms): 29 to 250 s each on 16 vCPUs (Intel Xeon)."]}